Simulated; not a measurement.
{"formula": "FeTe", "space_group": "P4/nmm", "property": "relaxed structure and ground state", "method": {"name": "rVV10", "program": "VASP 6.6.1", "in_general": "The crystal is relaxed with density functional theory in VASP, a plane-wave PAW code, using rVV10, a nonlocal van der Waals functional, with spin. DFT starts from a learned potential's guess (PET-MAD or PET-OMat) where that lies near the starting structure, and from the starting structure too where the guess goes far. A few collinear magnetic orders are tried wherever a moment survives, and the relaxation keeps the starting symmetry unless such an order lowers it. All this is at 0 K, for perfectly ordered crystals, without zero-point energy, spin–orbit coupling or a Hubbard U. VASP gives the energies, forces and stresses, and our own optimiser moves the atoms and the cell, with the stress corrected for the finite cutoff.", "caveats": ["This functional's exchange is a GGA's, which makes a magnetic insulator's gap far too narrow, or closes it. In our test rev-vdW-DF2 gave NiCl₂ 1.0 eV, where HSE06 gave 4.2.", "The ground state's runs didn't search the filling of the open d or f shell, so a state of lower energy, perhaps with a gap, may have been missed.", "Real crystals have extra Fe between the layers, as in Fe₁.₀₅Te. It is left out here."]}, "notes": ["This functional's exchange is a GGA's, which makes a magnetic insulator's gap far too narrow, or closes it. In our test rev-vdW-DF2 gave NiCl₂ 1.0 eV, where HSE06 gave 4.2."], "values": {"volume_Å3_per_atom": 23.28, "density_g_per_cm3": 6.54, "formation_energy_eV_per_atom": 0.011, "band_gap_eV": 0.0, "magnetic_order": "antiferromagnetic", "net_spin_moment_μB_per_formula_unit": 0.0, "largest_atomic_spin_moment_μB": 2.28}, "structure": {"origin_choice": 2, "cell": {"a": 3.775, "c": 6.534}, "sites": [["Fe", "2a", 0.75, 0.25, 0], ["Te", "2c", 0.25, 0.25, 0.2749]], "relaxed_in": "rVV10", "starting_structure": "a calculated one from the Materials Project", "before_relaxation": {"space_group": "P4/nmm", "origin_choice": 2, "cell": {"a": 3.656, "c": 6.515}, "sites": [["Fe", "2a", 0.75, 0.25, 0], ["Te", "2c", 0.25, 0.25, 0.2797]]}}, "notes_on_the_results": {"notes": ["Relaxed FeTe: space group P4/nmm, 4 atoms in the primitive cell, 23.28 Å³ per atom, 6.54 g/cm³", "Neighbours: Fe has 4 Te at 2.61 Å and 4 Fe at 2.67 Å [FeTe₄ tetrahedron, angles 93 to 118°]. Te has 4 Fe at 2.61 Å.", "The strongest bonds, judged by their lengths, form layers, and the shortest contact between those is Te–Te at 3.97 Å.", "Formation energy: 0.011 eV per atom, from ferromagnetic bcc Fe (space group Im-3m) and trigonal Te (space group P3_121).", "Magnetism: antiferromagnetic, with no net moment. Spins are opposed in half of the Fe–Fe pairs at 2.67 Å and in half at 3.78 Å. The spins form (101) layers 1.6 Å apart, two up and two down. The moments within atomic spheres, whose radii are about 0.4 of each atom's shortest bond and so grow with it, are Fe ±2.28 μB.", "This is the lowest state found from 16 collinear starts. On the structure relaxed from parallel spins, rougher runs with fewer k-points give the states these energies in meV per Fe, by the share of Fe–Fe pairs that are opposed: parallel, 0; none at 2.59 Å and all at 6.71 Å, +14.2; this order (half at 2.59 Å and all at 6.71 Å), +35; half at 2.59 Å and none at 6.71 Å, +44; all at 2.59 Å and all at 6.71 Å, +159. With each relaxed and with the full k-points, this state lies 8.7 meV per Fe below parallel spins. The list leaves out further states, from +49 up.", "This order strains the crystal by up to 2.4% and shifts atoms by up to 0.08 Å, which is averaged out in the structure above. Before that averaging, Fe has 4 Te (1 at 2.58 and 3 at 2.62 Å).", "Band gap (rVV10): none, so it is a metal. The density of states at the Fermi level, averaged over about 0.1 eV, is 0.72 per eV per atom."]}, "run_times": {"this_calculation": ["VASP, rVV10 single point, 20 runs (light settings): from 28 s (4 atoms, 75 k-points, spin-polarised) to 3.2 min (8 atoms, 144 k-points, spin-polarised) on 16 vCPUs, summing to 28 min.", "VASP, rVV10 single point, 2 runs (16 atoms, 90 k-points, spin-polarised, light settings): 3.6 to 4.5 min each on 32 vCPUs (AMD EPYC).", "The learned potential PET-OMat, finite-difference Hessian to precondition DFT's relaxation, 13 runs: from 10 s (4 atoms) to 20 s (16 atoms) on 4 vCPUs (AMD EPYC), summing to 2.9 min.", "VASP, rVV10 relaxation, 10 runs: from 1.7 min (4 atoms, 216 k-points, 4 steps) to 22 min (8 atoms, 108 k-points, spin-polarised, 7 steps) on 16 vCPUs, summing to 1.9 h.", "VASP, rVV10 relaxation, 3 runs (16 atoms, spin-polarised): from 9.2 min (54 k-points, 3 steps) to 21 min (54 k-points, 7 steps) on 32 vCPUs (AMD EPYC), summing to 46 min.", "VASP, rVV10 single point with band energies (8 atoms, 252 k-points, bands at 170 k-points, spin-polarised): 11 min on 16 vCPUs (AMD EPYC).", "Together these used 70 vCPU-hours."]}}